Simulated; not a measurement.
{"formula": "MnAu", "space_group": "P4/mmm", "property": "magnetic ground state among collinear orders", "method": {"name": "r²SCAN", "program": "dft", "known_error": "On metals of V to Ni other than oxides and halides in our tests, it told rightly whether a magnet has a net moment or is an antiferromagnet in 82 of 96, made strong magnets' net moments 14% too large on average, and gave moments to 13 of 22 that have no magnetic order. Its competing phases and elements may have used one too. Put on one zero, their energies agreed within 0.13 meV per atom in nine of ten, but about one magnetic run in fifty ended in another state."}, "notes": ["The moments are spins alone, and a site's is that within a sphere whose radius is about 0.4 of its atom's shortest bond.", "The values with spin–orbit coupling rest on a further run, with no atom moved and the spins started along c. All the others leave it out.", "r²SCAN can give a metal moments that are too large, or that the real one lacks, and can choose the wrong order.", "r²SCAN's large moments on Mn made several metals' volumes over 5% too large in our tests."], "caution": "Some of these results are doubtful; see the notes after them.", "values": {"magnetic_order": "antiferromagnetic", "kind_of_order_is_decided_in_this_method": true, "net_moment_μB_per_formula_unit": 0.0, "site_moments_μB": {"Mn": [4.2, -4.2]}, "with_spin_orbit": {"sizes_of_spin_moments_μB": {"Mn": 4.2}}, "without_it_on_the_same_k_points": {"sizes_of_spin_moments_μB": {"Mn": 4.21}}, "list_of_orders": [{"order": "the ground state's order (spins opposed in 1/3 of the Mn–Mn pairs at 3.21 Å)", "energy_meV_per_magnetic_atom": -104}, {"order": "spins opposed in all of the Mn–Mn pairs at 3.21 Å", "energy_meV_per_magnetic_atom": -70}, {"order": "parallel spins", "energy_meV_per_magnetic_atom": 0}, {"order": "spins opposed in 2/3 of the Mn–Mn pairs at 3.21 Å", "energy_meV_per_magnetic_atom": 113}]}, "structure": {"cell": {"a": 3.283, "c": 3.052}, "sites": [["Mn", "1a", 0, 0, 0], ["Au", "1d", 0.5, 0.5, 0.5]], "relaxed_in": "r²SCAN", "starting_structure": "a calculated one from the Materials Project"}, "ground_state": {"method": "r²SCAN", "program": "dft", "energy_above_hull_meV_per_atom": 0}, "notes_on_the_results": {"notes": ["By their coarse meshes of k-points, the list's energies can be several meV off.", "The crystal's relaxation began in space group Pm-3m with 2 atoms in the primitive cell, and didn't keep that symmetry.", "Spins are opposed in all of the Mn–Mn pairs at 3.05 Å and in none at 3.28 Å. The spins form alternating (001) layers, 3.1 Å apart. In the usual cubic axes of the undistorted crystal, they are (100) layers.", "This is the lowest state found from four collinear starts. The list's distances and energies, per Mn, are from rougher runs with fewer k-points, on the structure relaxed from parallel spins. With the two compared states relaxed and with the full k-points, this state lies 115 meV per Mn below parallel spins."]}}